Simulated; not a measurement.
{"formula": "CaZr2TeO8", "space_group": "Cmmm", "property": "point defect", "of": {"defect": "Zr vacancy"}, "method": {"name": "r²SCAN supercell at one k-point, searched from several starting structures in PBEsol, corrected for its size, and set against HSE06's band edges", "program": "VASP 6.6.1, with our DFT code for the band edges and the permittivity, and pydefect 0.10.1 for the correction"}, "notes": ["Charges from +4 to −4 were calculated, in a supercell of 48 atoms whose images lie 9.5 Å apart. There, at one mean-value k-point, away from Γ, VASP relaxed 58 defect structures with PBEsol, and then, with r²SCAN, the best at each charge that the defect held. A relaxation stops, often at its first step in the second functional, once it is predicted to gain under 4 meV more in the first or 8 meV in the second, and that gain is counted. One that runs out of steps may have up to 50 meV left. The size correction (after Kumagai and Oba) uses a static permittivity of 15.9 to 19.2 by axis.", "The remaining notes are on the crystal's structure and ground state.", "The gap in r²SCAN is typically 20 to 30% too narrow, by our tests."], "caution": "Some of these results are doubtful; see the notes after them.", "structure": {"cell": {"a": 6.759, "b": 6.889, "c": 6.605}, "sites": [["Ca", "2a", 0, 0, 0], ["Zr", "4l", 0, 0.5, 0.2442], ["Te", "2d", 0, 0, 0.5], ["O", "4i", 0, 0.3204, 0], ["O", "4j", 0, 0.285, 0.5], ["O", "8o", 0.195, 0, 0.2894]], "relaxed_in": "r²SCAN", "starting_structure": "a calculated one from the Alexandria database"}, "values": {"host_band_gap_eV": 3.94, "stable_charges": null, "transition_levels": [{"charges": "+4/+2", "above_valence_band_eV": null, "below_conduction_band_eV": null}, {"charges": "+2/+1", "above_valence_band_eV": null, "below_conduction_band_eV": null}, {"charges": "+1/0", "above_valence_band_eV": null, "below_conduction_band_eV": null}, {"charges": "0/-1", "above_valence_band_eV": null, "below_conduction_band_eV": null}, {"charges": "-1/-2", "above_valence_band_eV": 1.67, "below_conduction_band_eV": 2.27}, {"charges": "-2/-3", "above_valence_band_eV": 2.54, "below_conduction_band_eV": 1.39}, {"charges": "-3/-4", "above_valence_band_eV": 2.61, "below_conduction_band_eV": 1.33}], "formation_energy_with_fermi_level_at_valence_band_top_eV": {"+4": 3.65, "+3": 4.23, "+2": null, "+1": 5.18, "0": null, "-1": 7.59, "-2": 9.26, "-3": 11.8, "-4": 14.42}, "formation_energy_with_fermi_level_in_mid_gap_eV": 5.32, "growth_for_these_energies": {"favours_the_defect": "most", "chemical_potentials_from_elements_at_0_K_eV": {"Zr": -9.03}, "in_equilibrium_with": ["the phases into which the crystal would decompose, in its place", "O₂ gas at 1000 K and 1 bar", "solid ZrO₂ from the Materials Project"]}, "opposite_growth": {"chemical_potentials_from_elements_at_0_K_eV": {"Zr": -8.93}, "in_equilibrium_with": ["the phases into which the crystal would decompose, in its place", "solid ZrO₂ from the Materials Project", "solid CaZrTeO₆ from our own calculations", "solid Ca₅Te₃O₁₄ from the Materials Project", "solid Ca₄Te₅O₁₄ from the Materials Project"], "adds_to_formation_energy_eV": 0.09}, "unpaired_electrons": {"+4": 0, "+2": 0, "+1": 1, "0": 0, "-1": 1, "-2": 0, "-3": 1, "-4": 0}, "capture_of_a_carrier": {"charge_before": -1, "captures": "electron", "zero_phonon_line_eV": 2.27, "relaxation_energy_eV": 1.4, "mean_phonon_energy_meV": 83, "huang_rhys_factor": 16.8, "classical_barrier_to_nonradiative_capture_eV": 0.14, "emission_peak_if_radiative_eV": 0.87, "emission_width_at_300_K_eV": 0.84}}, "ground_state": {"method": "r²SCAN", "program": "our DFT code", "energy_above_hull_meV_per_atom": 63, "magnetic_order": "none"}, "notes_on_the_results": {"notes": ["Aligned by the mean electrostatic potential, HSE06's valence-band top lies 0.80 eV below r²SCAN's, and its conduction-band bottom 0.34 eV above r²SCAN's, whose gap is 2.80 eV with the supercell's settings. These values leave out spin–orbit coupling, which hardly changes the ground state's gap. Unless it is said below, a deep level stays put while those edges move, so its depth changes by that edge's shift.", "At a charge of −4, its 6 nearest O (at first 2.03 to 2.25 Å away) move by up to 0.3 Å outwards. At a charge of −3, with one unpaired electron and 87% of the atoms' spin on two O, its 6 nearest O (at first 2.03 to 2.25 Å away) move by up to 0.3 Å outwards. At a charge of −2, its 6 nearest O (at first 2.03 to 2.25 Å away) move by up to 0.2 Å outwards and 0.2 Å inwards, and two O have formed a bond of 1.50 Å. At a charge of −1, with one unpaired electron and 86% of the atoms' spin on two O, its 6 nearest O (at first 2.03 to 2.25 Å away) move by up to 0.3 Å outwards and 0.4 Å inwards, and two O have formed a bond of 1.36 Å. At a charge of +1, with one unpaired electron and 93% of the atoms' spin on three O, one O atom nearby moves 2.1 Å, into the empty site, and then has 2 O at 1.35 Å.", "At a charge of +2 it or the atoms near it can rearrange, but the best such structure that was found misses being stable by 0.53 eV where it comes nearest: one O atom nearby moves 1.8 Å, and then has 2 O at 1.46 Å, and 5 atoms have between them formed 3 O–O bonds of 1.46 Å.", "These energies put the crystal 63 meV per atom above its competing phases of other formulas, so it is taken as level with them, which narrows the chemical potentials' range or fixes them.", "At a charge of −1 the defect can capture an electron from the conduction-band bottom, which frees 2.27 eV. The atoms then move, by 2.8 amu^½ Å in mass-weighted distance, and give 1.40 eV to phonons, so the emission peaks at 0.87 eV. Of that relaxation, 0.44 eV is the correction for the cell's size, mostly for the ions' polarisation beyond it. The motion and its forces are only those within the cell. By the forces that set off that motion, the phonons' mean energy is 83 meV, and so the Huang–Rhys factor is 17. That makes the band 0.80 eV wide at half its height in the cold, and 0.84 eV at 300 K. The two states' parabolas cross 0.14 eV up, which is the classical barrier to capture without light. Any error in HSE06's gap passes into these energies. Stiff modes rule the phonons' mean energy, so the Huang–Rhys factor is a lower bound. The electron is taken from its band's edge, though by this method it first traps itself in this crystal, by 0.45 eV, which would lower the zero-phonon line by as much. In our tests in GaN, this method's emission peaks were 0.15 to 0.9 eV too low.", "At a charge of +4 at least one starting structure didn't settle, or rearranged the whole cell, and is left out. At a charge of −2 or above, the vacancy's holes can bond the anions around it in many ways. So further starting structures brought those anions together, or moved one towards the empty site. The most promising new structures, if any, were also relaxed in r²SCAN, and count where it finds them clearly lower. A still lower one isn't ruled out.", "The closed shell at a charge of +2 came out unstable beside a stable open one, from whose structure it wasn't started. So a lower form or spin of it may have been missed, and its energy and levels aren't settled. The closed shell at a charge of 0 came out unstable beside a stable open one, from whose structure it wasn't started. So a lower form or spin of it may have been missed, and its energy and levels aren't settled. With the Fermi level at the conduction-band bottom, Ca on Zr's site and a distant vacancy of Ca together cost 1.8 eV less, so there this vacancy may turn into such a pair.", "These numbers aren't settled, and are only for information. The charges that came out stable are +4, +1, −1, −2, −3 and −4. With the Fermi level at the valence-band top, the formation energy came out at 5.20 eV at a charge of +2 and 6.49 eV at 0. Counted from the valence-band top, the runs put the level (+4/+1) at 0.51 eV and the level (+1/−1) at 1.21 eV.", "O₂ is taken as no richer than at 1000 K and 1 bar, and all else is at 0 K. With the Fermi level less than 0.33 eV below the conduction-band bottom its energy is below zero, so it would form until it had pushed the Fermi level back. No growth is in equilibrium with so unstable a crystal. Its own atoms' chemical potentials are on average 0.06 eV higher than those that are used, and one element's may be many times that, which would shift the formation energies, but not the levels.", "The size correction reaches 4.0 eV, so the energy at a charge of −3 and −4 is less sure. The charge −3 is stable by only 0.03 eV, which is within this method's error, so it may not be stable at all. Its structure at a charge of +4 and 0 isn't described here, and may differ by bonds that are broken or made. Only the nearest neighbours are listed, so longer bonds may be left out. HSE06 often makes so wide a gap too narrow, by a few tenths of an eV or, in the widest, by over 2 eV, so levels may lie further from one edge or both than is given, and one just inside the true gap may be missed. The edges' error also passes into the formation energies of charged states, and of those with a shallow or localised carrier."], "on_the_method": {"known_error": "This sort of defect wasn't checked systematically, but donors' levels deeper than 0.1 eV were 0.4 eV from measured ones on average, and anion vacancies' 0.6 eV; formation energies were 0.5 eV off for Schottky and Frenkel pairs, nearly all in halides, and a like calculation of neutral oxygen vacancies was 0.8 eV off."}}, "run_times": {"this_property": ["Our DFT code, r²SCAN single point (12 atoms, 72 k-points): 8 s on 4 vCPUs (Intel Xeon).", "Our DFT code, HSE06 single point (12 atoms, 64 k-points): 36 s on 16 vCPUs (Intel Xeon).", "Our DFT code, r²SCAN single point with band energies (12 atoms, 108 k-points, bands at 4 k-points): 10 s on 4 vCPUs (Intel Xeon).", "Our DFT code, r²SCAN DFPT Γ-point phonons, permittivity and Born charges with their ground state (12 atoms, 72 k-points, further k-points of its own for the field's response): 27 s on 16 vCPUs (AMD EPYC).", "pydefect, finite-size charge corrections, 56 runs: 1 to 4 s each on 4 vCPUs (AMD EPYC), summing to 2.2 min.", "Its runs, timed or not, include those on the perfect crystal, and any on an element, but not those behind its hull of competing phases."]}}